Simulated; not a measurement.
{"material": "amorphous Ge₂₀Sb₂₀Sn₁₃S₄₇", "family": "selector and phase-change alloys", "design": {"base": "S", "second": "Sn", "second_percent": 13, "third": "Sb", "third_percent": 20, "fourth": "Ge", "fourth_percent": 20}, "nominal_atomic_percent": {"Ge": 20.0, "S": 47.0, "Sb": 20.0, "Sn": 13.0}, "method": "A learned potential (a NEP) cooled 6 melts of about 100 atoms (starting temperature 1200 K) at 0.7 K/ps, under 0.3 GPa, and another, PET-MAD, annealed them. r²SCAN+rVV10 then relaxed each glass's atoms and volume at 0 K. The melts were cooled under a load, which was chosen to bring six trial glasses near their measured densities. So fast a quench leaves more disorder than a real glass has, and the composition may really crystallise or unmix. VASP then calculated the cells in r²SCAN+rVV10 at one k-point, without spin. A cell counts as relaxed if no force is over 0.15 eV/Å. A learned potential proposes how the ions follow a strain or a field, and directions in which it slides are pinned. That can leave one cell's modulus a fifth too high. The moduli are Voigt's averages, an upper bound. Neighbours are counted within 0.4 Å of the sum of their covalent radii but not across four-membered rings, and their means are over the atoms. The mean bond length averages each kind of bond's median. The formation energy is from the elements' crystals and molecules, whose runs had their own cutoff and k-meshes, with no correction. The electrons' responses are plain r²SCAN's. The spectrum is of independent electrons on a finer mesh, with the empty bands raised by HSE06's shift. Tauc's line is fitted where α is 100,000 to 400,000 per cm. The index is at 1550 nm, from that spectrum alone. The index leaves out the defects' absorption, below the Tauc gap or under 0.25 eV in r²SCAN. A nearly gapless cell's index can be a fifth from the others'.", "check_against_measurements": {"summary": "Against measurements on chalcogenide films and glasses, this method's mean error, and its root-mean-square error in a change, were: density 3% low and 4% (32 cases, and 1 with no value); Young's modulus 14% low and 20% (32 cases); index 7% high and 11% (18 cases); dielectric constant κ 4% high and 24% (8 cases, and 2 with no value); Tauc gap 22% low and 29% (27 cases). Over amorphous materials of all sorts, they were 1% high and 2% for 50 bond lengths, and 1% high and 13% for 53 coordination numbers. Between like materials the Tauc gap did no better than predicting no change. There were too few cases to judge dielectric constant κ. No formation energy or thermal conductivity was compared.", "properties": {"density": {"bar": "met", "least_change_taken_as_resolved": "10%"}, "Young's modulus": {"bar": "missed, with an error in a change of 20%, against a bar of 13% and 44% for predicting no change", "least_change_taken_as_resolved": "22%"}, "refractive index": {"bar": "missed, with an error in a change of 11%, against a bar of 3.5% and 22% for predicting no change", "least_change_taken_as_resolved": "13%"}, "mean bond length": {"bar": "missed, with an error in a change of 2.7% among films, against a bar of 2% and 22% for predicting no change", "least_change_taken_as_resolved": "4%"}, "mean coordination number": {"bar": "missed, with an error in a change of 13% (15% among films), against a bar of 10% and 69% for predicting no change", "least_change_taken_as_resolved": "17%"}}, "failed": {"Tauc gap, between like materials": "an error in a change of 29%, against a bar of 9% and 24% for predicting no change"}}, "remarks": ["Tauc's line is fitted to the cells' mean r²SCAN spectrum of independent electrons, raised by that much, where α is 100,000 to 400,000 cm⁻¹."], "caution": "Some of these results are doubtful; see the notes after them.", "density_g_per_cm3": {"mean": 4.362, "standard_error": 0.03, "cells": 6}, "youngs_modulus_gpa": {"mean": 27.947, "standard_error": 1.246, "cells": 6}, "refractive_index": {"mean": 3.493, "standard_error": 0.045, "cells": 4}, "static_dielectric_constant": {"mean": 26.269, "standard_error": 1.277, "cells": 4}, "tauc_gap_ev": {"mean": 0.945, "standard_error": 0.029, "cells": 4}, "mean_coordination": {"mean": 2.85, "standard_error": 0.02, "cells": 6}, "mean_bond_length_angstrom": {"mean": 2.526, "standard_error": 0.002, "cells": 6}, "formation_energy_ev_per_atom": {"mean": -0.203, "standard_error": 0.005, "cells": 6}, "reuss_lower_bound_on_youngs_modulus_gpa": 25.445, "neighbours": {"Ge": {"Ge": {"number": 0.367, "median_distance_angstrom": 2.529}, "S": {"number": 2.708, "median_distance_angstrom": 2.291}, "Sb": {"number": 0.475, "median_distance_angstrom": 2.707}, "Sn": {"number": 0.067, "median_distance_angstrom": 2.808}}, "S": {"Ge": {"number": 1.152, "median_distance_angstrom": 2.291}, "Sb": {"number": 0.525, "median_distance_angstrom": 2.509}, "Sn": {"number": 0.699, "median_distance_angstrom": 2.662}}, "Sb": {"Ge": {"number": 0.475, "median_distance_angstrom": 2.707}, "S": {"number": 1.233, "median_distance_angstrom": 2.509}, "Sb": {"number": 1.333, "median_distance_angstrom": 2.903}, "Sn": {"number": 0.133, "median_distance_angstrom": 3.043}}, "Sn": {"Ge": {"number": 0.103, "median_distance_angstrom": 2.808}, "S": {"number": 2.526, "median_distance_angstrom": 2.662}, "Sb": {"number": 0.205, "median_distance_angstrom": 3.043}, "Sn": {"number": 0.051, "median_distance_angstrom": 3.151}}}, "spectrum": {"note": "Near and below the gap it includes the defect states that so fast a quench leaves.", "photon_energy_ev": [0.4, 0.9, 1.4, 1.9, 2.4, 2.9, 3.4, 3.9], "epsilon_2": [0.335, 1.236, 3.083, 5.765, 8.107, 9.907, 11.123, 11.604]}, "notes_on_the_results": {"remarks": ["Cell 3's response to a field is kept, but is doubtful. Its gap in r²SCAN is under 0.25 eV on the spectrum's finer mesh, and defect levels often inflate such a cell's ε∞, which here is 13.6.", "Where a cell's gap on that mesh is over 0.25 eV, ε∞ is 10.7, 11.8, 11.2.", "HSE06's highest filled and lowest empty levels at Γ, which may be a defect's, lie 1.20, 0.80, 0.63, 0.77 eV apart in the cells. It puts the six levels on each side of the gap 0.34 eV further apart, on average, than r²SCAN does.", "The cells' own indices are 3.393, 3.542, 3.591, 3.443, and those cells' mean density is 4.370 g/cm³."]}, "run_times": ["melt and quench on a learned NEP in LAMMPS, and an anneal on PET-MAD-S 1.6, 6 runs (100 atoms): 865 to 915 s each on 4 vCPUs (Intel Xeon).", "r²SCAN+rVV10 relaxation in VASP, 6 runs (100 atoms): 607 to 2,841 s each on 16 vCPUs (AMD EPYC, Intel Xeon).", "r²SCAN response to a field in VASP, 4 runs (100 atoms): 2,411 to 5,548 s each on 16 vCPUs (AMD EPYC, Intel Xeon).", "r²SCAN+rVV10 force constants in VASP, 4 runs (100 atoms): 430 to 770 s each on 16 vCPUs (AMD EPYC, Intel Xeon).", "r²SCAN+rVV10 elastic constants in VASP, 6 runs (100 atoms): 503 to 1,219 s each on 16 vCPUs (AMD EPYC, Intel Xeon).", "HSE06 levels in VASP, 4 runs (100 atoms): 139 to 270 s each on 16 vCPUs (AMD EPYC, Intel Xeon).", "r²SCAN optical spectrum in VASP, 4 runs (100 atoms): 383 to 882 s each on 16 vCPUs (AMD EPYC, Intel Xeon)."]}